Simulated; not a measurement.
{"formula": "Ca5Zn4", "space_group": "C2/m", "property": "optical response and colour of a metal", "method": {"name": "r²SCAN", "program": "dft", "known_error": "In our tests on 21 metals, its reflectance near 633 nm missed the measured one by 4 percentage points in the median, but by 19 to 28 in copper, TiN and AuAl₂, and in an earlier test by 38 in VN."}, "notes": ["The spectrum is that of independent particles, without local fields or spin–orbit coupling. The free electrons' damping isn't calculated, but taken as 0.1 eV. The transitions between bands are smeared by 0.1 eV, and their lifetimes, which would smooth peaks and dips, are left out.", "A reflectance is a flat surface's at normal incidence, and the colour is that of its mirror reflection in daylight. They and ε are means over polarisations. The film is free-standing and has that mean ε, and the sunlight is AM1.5G. The sphere is far smaller than the wavelength, and a value for a range is a mean over photon energy.", "The lowest plasmon is taken as the first energy at which ε₁ rises through zero with an ε₂ under 2, or under 5 if that zero is sharp. The strongest peak of energy loss can lie far higher. Over 8 eV ε₁ often grazes zero, so the plasmon can be many eV wide, and another zero could have counted. Its energy hasn't been tested against measurement."], "values": {"unscreened_plasma_energy_of_free_electrons_eV": 3.91, "least_unscreened_plasma_energy_over_polarisations_eV": 2.4, "polarisation_of_plasmon_and_onset": "in the direction in which the crystal conducts best", "lowest_plasmon_eV": 10.53, "interband_onset_eV": null, "reflectance_percent": {"450 nm": 65, "550 nm": 71, "633 nm": 78, "650 nm": 79}, "permittivity_at_633_nm": {"ε1": -12, "ε2": 5.9}, "interband_ε2": {"0.5 eV": 87, "0.75 eV": 44, "1 eV": 32, "1.25 eV": 24, "1.5 eV": 14, "2 eV": 5.6, "3 eV": 2.9, "5 eV": 2.9}, "plasmonic_quality_−ε1/ε2_at_633_nm": 2.0, "colour_CIELAB": {"L*": 88, "a*": 2, "b*": 6, "C*": 6}, "sunlight_absorbed_by_an_opaque_piece_percent": 24, "daylight_through_a_10_nm_film_percent": 51, "width_of_hyperbolic_range_eV": 0.0, "absorption_of_a_small_sphere_in_water_um2_per_um3": {"400 to 700 nm": 48, "700 to 1350 nm": 3.4}, "mean_interband_ε2_from_800_to_2500_nm": 36}, "structure": {"cell": {"a": 11.011, "b": 4.602, "c": 10.509, "beta": 110.42}, "sites": [["Ca", "2a", 0, 0, 0], ["Ca", "4i", 0.1086, 0, 0.3953], ["Ca", "4i", 0.2449, 0, 0.8222], ["Zn", "4i", 0.4019, 0, 0.39], ["Zn", "4i", 0.4488, 0, 0.1706]], "relaxed_in": "r²SCAN", "starting_structure": "a calculated one from the Alexandria database"}, "ground_state": {"method": "r²SCAN", "program": "dft", "energy_above_hull_meV_per_atom": 23, "magnetic_order": "none"}, "notes_on_the_results": {"notes": ["The free electrons' plasma energy is 3.91 eV (4.5 along b, 4.4 at 4° from c and 2.4 nearly perpendicular to the bc plane). The plasmon is given for light polarised in the direction in which the crystal conducts best. That polarisation's ε₁ first rises through zero at 3.75 eV, but with an ε₂ of 2.7 that is too damped to count as a plasmon. With such a loss a zero counts only if its width is under a fifth of its energy, and this one's width is 1.66 eV. The lowest zero that is sharp, or has little loss, is the plasmon at 10.53 eV.", "Up to 8 eV, the mean ε₂ of the transitions between bands has a local peak of 4.0 at 5.8 eV. For light polarised in the direction in which the crystal conducts best, the ε₂ of the transitions between bands is already over 1 at 0.3 eV, the lowest energy that is looked at, so no onset is given. A clear window, in which it stays under 1 just above the plasmon, is looked for only where the plasmon lies under 5 eV.", "At 633 nm, by axis, ε is −15 + 8.5i along a, −12 + 3.8i perpendicular to the ab plane and −7.9 + 5.5i along b. Depending on the polarisation, the reflectance runs from 70 to 86%, a contrast of 16 points.", "Between 0.5 and 5 eV, a small sphere of it in water absorbs with its most prominent peak at 3.12 eV, where its cross-section for each volume is 117 μm² per μm³ and ε is −3.2 + 1.8i for the polarisation that absorbs most. The sphere's plasmon needs ε₁ near −3.5 and a small ε₂.", "From 3.76 eV to 5.09 eV, ε₁ is negative for one polarisation and positive for another, and that is the widest of several such stretches. But to count as hyperbolic it has to be larger in size than ε₂ in both, and no such range is 0.05 eV wide. Within that stretch it comes nearest at 4.24 eV, where ε is −1.3 + 2.4i at 5° from a and 1.3 + 3.7i along b."]}, "run_times": {"this_property": ["r²SCAN single point with independent-particle optics (9 atoms, 240 k-points, 120-point k-mesh for the optics, 145 bands, k·p interpolation between the k-points): 2.3 min on 4 vCPUs (AMD EPYC)."]}}